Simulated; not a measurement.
{"formula": "Zr2NbIn", "space_group": "P4/mmm", "property": "magnetic ground state among collinear orders", "method": {"name": "r²SCAN", "program": "dft", "known_error": "On metals with no moment on V to Ni or in an f shell in our tests, it told rightly whether a magnet has a net moment or is an antiferromagnet in 4 of 7, gave moments to 7 of 18 that have no magnetic order, and made weak magnets' moments several times too large. Its competing phases and elements may have used any of our builds. Put on one zero, their energies agreed within 0.13 meV per atom in nine of ten, but about one magnetic run in fifty ended in another state."}, "notes": ["The moments are spins alone, and a site's is that within a sphere whose radius is about 0.4 of its atom's shortest bond.", "r²SCAN can give a metal moments that are too large, or that the real one lacks, and can choose the wrong order."], "caution": "Some of these results are doubtful; see the notes after them.", "values": {"magnetic_order": "antiferromagnetic", "kind_of_order_is_decided_in_this_method": true, "net_moment_μB_per_formula_unit": 0.0, "site_moments_μB": {"Nb": [0.54, -0.54]}, "list_of_orders": [{"order": "the ground state's order (spins opposed in all of the Nb–Nb pairs at 3.97 Å and half at 4.60 Å)", "energy_meV_per_magnetic_atom": -15.1}, {"order": "spins opposed in all of the Nb–Nb pairs at 3.97 Å and all at 4.60 Å (0.4 μB on Nb)", "energy_meV_per_magnetic_atom": -2.8}, {"order": "spins opposed in none of the Nb–Nb pairs at 3.97 Å and all at 4.60 Å (0.4 μB on Nb)", "energy_meV_per_magnetic_atom": -2.7}, {"order": "parallel spins (0.4 μB on Nb)", "energy_meV_per_magnetic_atom": 0}]}, "structure": {"cell": {"a": 4.576, "c": 4.029}, "sites": [["Zr", "2e", 0, 0.5, 0.5], ["Nb", "1a", 0, 0, 0], ["In", "1c", 0.5, 0.5, 0]], "relaxed_in": "r²SCAN", "starting_structure": "a calculated one from the Alexandria database"}, "ground_state": {"method": "r²SCAN", "program": "dft", "energy_above_hull_meV_per_atom": 70}, "notes_on_the_results": {"notes": ["By their coarse meshes of k-points, the list's energies can be several meV off.", "Spins are opposed in all of the Nb–Nb pairs at 4.03 Å and in half at 4.58 Å. The spins form alternating (101) layers, 3.0 Å apart.", "This is the lowest state found from seven collinear starts. The list's distances and energies, per Nb, are from rougher runs with fewer k-points, on the structure relaxed from parallel spins. With the two compared states relaxed and with the full k-points, this state lies 18.0 meV per Nb below parallel spins. The list leaves out further states, from +0.8 up."]}}